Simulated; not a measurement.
{"formula": "Sc6CSb2", "space_group": "Fm-3m", "property": "magnetic moments under pressure", "method": {"name": "r²SCAN, from cells of slightly less and more volume with the shape and atoms relaxed, at 0 K", "program": "dft", "known_error": "In our tests of r²SCAN on three strongly magnetic metals, the net moment's fall with pressure was within 12% of the measured one in two of them, but three times too small in YFe₂, and in 29 crystals whose d ln m/d ln V was 1 or more, another meta-GGA found no magnetic order in half, and typically differed by a factor of two in the rest."}, "notes": ["The values leave out spin–orbit coupling."], "caution": "The crystal's structure or ground state is in some doubt; see the notes after the results.", "structure": {"cell": {"a": 9.017}, "sites": [["Sc", "24e", 0.2496, 0, 0], ["C", "4a", 0, 0, 0], ["Sb", "8c", 0.25, 0.25, 0.25]], "relaxed_in": "r²SCAN", "starting_structure": "a calculated one from the Alexandria database"}, "values": {"log_moment_slope_with_log_volume": 0.44, "hydrostatic_bulk_modulus_GPa": 83.0}, "ground_state": {"method": "r²SCAN", "program": "dft", "energy_above_hull_meV_per_atom": 76, "magnetic_order": "ferromagnetic", "kind_of_order_is_decided_in_this_method": false}, "notes_on_the_results": {"notes": ["With 2% less and more volume (steps of 0.02 in ln V), and the shape and atoms relaxed, in the same magnetic order, the pressure changes by +1.73 and −1.60 GPa, which is a bulk modulus of 83.0 GPa.", "The integral of the spin density's size, which is 0.50 μB per atom, changes by −0.91% when squeezed and by +0.87% when stretched, so d ln m/d ln V is 0.44. The net moment changes by −0.034 and +0.031 μB per formula unit.", "The remaining notes are on the crystal's structure and ground state.", "The magnetic order is undecided, since the lowest states are too close to rank with confidence. DFT often gives a metal weak moments that the real one lacks, so this one's may not be real."]}, "run_times": {"this_property": ["r²SCAN relaxation in a fixed cell, 3 runs (9 atoms, 8×8×8 k-mesh, spin-polarised): from 18 s (2 steps) to 21 s (3 steps) on 16 vCPUs (Intel Xeon), summing to 58 s."]}}